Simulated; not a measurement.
{"formula": "CoNi3", "space_group": "I4/mmm", "property": "electric field gradients and quadrupole couplings", "method": {"name": "r²SCAN", "program": "our DFT code", "known_error": "In our tests on 74 crystals, none a known magnet or with a U, 83 quadrupole couplings lay typically 10% from the measured ones, but small ones can be far off, and in four salts with nearly degenerate d orbitals Fe's Mössbauer splittings were mostly 1.6 to 3 times too large."}, "notes": ["The gradients are for atoms at rest. Vzz is the tensor's principal value of largest size. A coupling is the size of eQVzz/h, for the isotope's tabulated quadrupole moment Q (Stone, IAEA, INDC(NDS)-0833, 2021). A site's number counts its element's sites in the structure's order.", "The gradients are those of the magnetic state, whose order, uneven filling of the orbitals or slight distortion can give a site a gradient or an asymmetry that the structure's symmetry forbids. Where it makes a site's atoms differ, the largest is given. An NQR line leaves out the hyperfine field of that order, which would split it.", "The remaining notes are on the crystal's structure and ground state.", "r²SCAN puts the magnetic metals Cr, Fe and Co too low in energy beside many of their compounds, so one that has been made can seem unstable, most of all where that element is among its competing phases.", "r²SCAN can give a metal moments that are too large, or that the real one lacks, and can choose the wrong order."], "caution": "Some of these results are doubtful; see the notes after them.", "values": {"sites": {"Co": {"Vzz_1e21_V_per_m2": -0.96, "asymmetry": 0.0, "Vzz_axis": "along c", "isotope": "59Co", "quadrupole_coupling_size_MHz": 9.7, "highest_NQR_line_MHz": 2.08}, "Ni1": {"Vzz_1e21_V_per_m2": 0.2, "asymmetry": 0.0, "isotope": "61Ni", "quadrupole_coupling_size_MHz": 0.788, "highest_NQR_line_MHz": 0.394}, "Ni2": {"Vzz_1e21_V_per_m2": -1.27, "asymmetry": 0.0, "isotope": "61Ni", "quadrupole_coupling_size_MHz": 4.98, "highest_NQR_line_MHz": 2.49}}}, "structure": {"cell": {"a": 3.467, "c": 7.019}, "sites": [["Co", "2a", 0, 0, 0], ["Ni", "2b", 0, 0, 0.5], ["Ni", "4d", 0, 0.5, 0.25]], "relaxed_in": "r²SCAN", "starting_structure": "a calculated one from the Alexandria database"}, "ground_state": {"method": "r²SCAN", "program": "our DFT code", "energy_above_hull_meV_per_atom": 25, "magnetic_order": "ferromagnetic"}, "notes_on_the_results": {"notes": ["By Löwdin's projections, Co's d orbitals hold 7.74 electrons, and dxy + dx²−y² − (dxz + dyz)/2 − dz² is −0.03, with z along the axis of Vzz. These counts move charge from anions to cations, so they compare only between sites with like neighbours, and to about 0.03 electron. A positive imbalance makes Vzz more positive, but uneven p orbitals, which aren't counted, often outweigh it.", "The gradient at Ni1 and Ni2 is less sure than the known error says. In our repeats of gradients over 0.3 × 10²¹ V/m² that passed our other checks, our DFT code's and VASP's sizes differed by over a quarter at 17 of 48 sites of Ni and 12 of 44 of Ir, against 4% of all others.", "At Ni1 and Ni2, a coarser mesh of k-points may change the gradient by up to a quarter, or by 0.04 × 10²¹ V/m² where it is small.", "The remaining notes are on the crystal's structure and ground state.", "Another structure of this formula, one built by analogy with a form of CoPt₃, in space group R-3m, lies 9 meV per atom below the crystal."]}, "run_times": {"this_property": ["Our DFT code, r²SCAN single point with electric field gradients, 2 runs (4 atoms, spin-polarised): 47 s (9,216 k-points) and 2.0 min (25,725 k-points) on 16 vCPUs (AMD EPYC).", "Our DFT code, r²SCAN single point (4 atoms, 5,488 k-points, spin-polarised): 1.8 min on 4 vCPUs (AMD EPYC).", "Together these used 51 vCPU-minutes."]}}